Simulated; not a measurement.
{"formula": "Mn4CoIrSi2", "space_group": "P-4m2", "property": "optical response and colour of a metal", "method": {"name": "r²SCAN", "program": "dft", "known_error": "In our tests on 21 metals, its reflectance near 633 nm missed the measured one by 4 percentage points in the median, but by 19 to 28 in copper, TiN and AuAl₂, and in an earlier test by 38 in VN."}, "notes": ["The spectrum is that of independent particles, without local fields or spin–orbit coupling. The free electrons' damping isn't calculated, but taken as 0.1 eV. The transitions between bands are smeared by 0.1 eV, and their lifetimes, which would smooth peaks and dips, are left out.", "A reflectance is a flat surface's at normal incidence, and the colour is that of its mirror reflection in daylight. They and ε are means over polarisations. The film is free-standing and has that mean ε, and the sunlight is AM1.5G. The sphere is far smaller than the wavelength, and a value for a range is a mean over photon energy.", "These are the figures of the magnetic order that is given, and can change much with that order. The plasma energy and colour can be far off if the moments are false.", "The lowest plasmon is taken as the first energy at which ε₁ rises through zero with an ε₂ under 2, or under 5 if that zero is sharp. The strongest peak of energy loss can lie far higher. Over 8 eV ε₁ often grazes zero, so the plasmon can be many eV wide, and another zero could have counted. Its energy hasn't been tested against measurement.", "The remaining notes are on the crystal's structure and ground state.", "r²SCAN puts the magnetic metals Cr, Fe and Co too low in energy beside many of their compounds, so one that has been made can seem unstable, most of all where that element is among its competing phases.", "r²SCAN can give a metal moments that are too large, or that the real one lacks, and can choose the wrong order.", "r²SCAN's large moments on Mn made several metals' volumes over 5% too large in our tests."], "values": {"unscreened_plasma_energy_of_free_electrons_eV": 2.76, "least_unscreened_plasma_energy_over_polarisations_eV": 1.47, "polarisation_of_plasmon_and_onset": "across c", "lowest_plasmon_eV": 20.9, "interband_onset_eV": null, "reflectance_percent": {"450 nm": 50, "550 nm": 50, "633 nm": 49, "650 nm": 49}, "permittivity_at_633_nm": {"ε1": 10, "ε2": 20}, "interband_ε2": {"0.5 eV": 32, "0.75 eV": 28, "1 eV": 22, "1.25 eV": 23, "1.5 eV": 25, "2 eV": 19, "3 eV": 19, "5 eV": 8.6}, "colour_CIELAB": {"L*": 76, "a*": -1, "b*": -1, "C*": 1}, "sunlight_absorbed_by_an_opaque_piece_percent": 48, "daylight_through_a_10_nm_film_percent": 20, "width_of_hyperbolic_range_eV": 0.0, "absorption_of_a_small_sphere_in_water_um2_per_um3": {"400 to 700 nm": 10, "700 to 1350 nm": 4.0}, "mean_interband_ε2_from_800_to_2500_nm": 25}, "structure": {"cell": {"a": 4.072, "c": 5.788}, "sites": [["Mn", "1a", 0, 0, 0], ["Mn", "1c", 0.5, 0.5, 0.5], ["Mn", "2g", 0, 0.5, 0.2311], ["Co", "1b", 0.5, 0.5, 0], ["Ir", "1d", 0, 0, 0.5], ["Si", "2g", 0, 0.5, 0.7719]], "relaxed_in": "r²SCAN", "starting_structure": "a calculated one from the Open Quantum Materials Database"}, "ground_state": {"method": "r²SCAN", "program": "dft", "energy_above_hull_meV_per_atom": 122, "magnetic_order": "ferrimagnetic"}, "notes_on_the_results": {"notes": ["The free electrons' plasma energy is 2.76 eV (3.2 across c and 1.5 along c). The plasmon is given for light polarised across c, where the crystal conducts best. That polarisation's ε₁ first rises through zero at 0.70 eV, but with an ε₂ of 30 that is too damped to count as a plasmon. The lowest zero that is sharp, or has little loss, is the plasmon at 20.90 eV.", "For light polarised across c, the ε₂ of the transitions between bands is already over 1 at 0.3 eV, the lowest energy that is looked at, so no onset is given. A clear window, in which it stays under 1 just above the plasmon, is looked for only where the plasmon lies under 5 eV.", "The absorption of a small sphere of it in water has no strong, clear peak between 0.5 and 5 eV, but rises to 57 μm² per μm³ by 5 eV. The sphere's plasmon needs ε₁ near −3.5 and a small ε₂.", "From 0.3 eV, the lowest energy that is looked at, to 0.70 eV, ε₁ is negative for one polarisation and positive for another, and that is the widest of several such stretches. But to count as hyperbolic it has to be larger in size than ε₂ in both, and no such range is 0.05 eV wide. Within that stretch it comes nearest at 0.34 eV, where ε is −47 + 71i across c and 22 + 33i along c."]}, "run_times": {"this_property": ["r²SCAN single point with independent-particle optics (8 atoms, 864 k-points, 117 bands, k·p interpolation between the k-points, spin-polarised): 3.5 min on 4 vCPUs (AMD EPYC)."]}}